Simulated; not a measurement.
{"formula": "Ag2In2Te3Se", "space_group": "C2", "property": "Seebeck coefficient against doping and temperature", "of": {"carriers": "holes"}, "method": {"name": "Boltzmann equation at a constant relaxation time, on HSE06's bands with spin–orbit coupling, as our own script fitted them to its levels and r²SCAN's", "program": "The DFT code and BoltzTraP2 26.3.1", "known_error": "In our tests on 16 doped crystals with gaps under 1 eV in r²SCAN, it missed 66 measured coefficients by 20 μV/K in the median, and nine in ten by under 70."}, "notes": ["BoltzTraP2 interpolated the bands from 274 k-points that symmetry leaves distinct, and misses further points near the edges by about 1 meV.", "Each mass is that of one parabolic band with as many holes and the same conductivity or Seebeck coefficient. Those are of the holes alone, and count the undoped crystal's own among them.", "The values without an axis are for grains of all orientations side by side. In so low a symmetry the axes are the conductivity's principal ones, which are found anew at each doping and temperature.", "While one sign of carrier conducts, the coefficient depends on how the relaxation time changes with energy, and not on its length. The second set of values has scattering in proportion to the density of states, which in doped crystals missed measurements by more, nearly always falling short, and sometimes had the wrong sign.", "The highest power factor is sought among the dopings of 10¹⁷ to 10²¹ per cm³ that give the coefficient the carriers' own sign, and leave the Fermi level within 0.5 eV of the gap.", "Doping only moves the Fermi level in the static crystal's bands, which is crude at 10²¹ per cm³. Phonon drag and polarons are left out, and whether the crystal can be so doped or so heated isn't calculated.", "The remaining notes are on the crystal's structure and ground state.", "r²SCAN+rVV10 puts Cu's and Ag's filled d levels too high, so such a compound's gap is typically 0.6 to 1.1 eV too narrow, and can close.", "With spin–orbit coupling a gap in r²SCAN+rVV10 is usually too narrow, so it needn't be nearer the real one than the gap without."], "caution": "Some of these results are doubtful; see the notes after them.", "structure": {"cell": {"a": 13.973, "b": 6.412, "c": 6.362, "beta": 116.46}, "sites": [["Ag", "4c", 0.1181, 0, 0.8545], ["In", "4c", 0.1224, 0.4795, 0.381], ["Te", "2a", 0, 0.7389, 0], ["Te", "4c", 0.2502, 0.7359, 0.7578], ["Se", "2b", 0, 0.2462, 0.5]], "relaxed_in": "r²SCAN+rVV10", "starting_structure": "a calculated one from the Open Quantum Materials Database"}, "values": {"net_doping_per_cm3": [1e+18, 1e+19, 1e+20, 1e+21], "seebeck_coefficient_microvolt_per_K": {"300 K": [419, 241, 106, 32], "600 K": [550, 356, 180, 65], "900 K": [536, 421, 235, 93]}, "seebeck_coefficient_with_scattering_by_density_of_states_microvolt_per_K": {"300 K": [298, 131, 57, 4], "600 K": [439, 252, 106, 13], "900 K": [-157, 308, 151, 25]}, "seebeck_coefficient_by_axis_microvolt_per_K": {"best conducting": {"300 K": [391, 218, 100, 33], "600 K": [535, 342, 174, 66], "900 K": [536, 414, 231, 95]}, "second": {"300 K": [448, 262, 108, 32], "600 K": [560, 364, 182, 63], "900 K": [538, 424, 236, 90]}, "third": {"300 K": [444, 261, 112, 32], "600 K": [562, 367, 186, 65], "900 K": [532, 428, 240, 93]}}, "conductivity_over_relaxation_time_1e18_per_ohm_m_s": {"300 K": [0.058, 0.54, 4.8, 35], "600 K": [0.048, 0.48, 4.5, 34], "900 K": [0.047, 0.43, 4.1, 32]}, "conductivity_over_relaxation_time_by_axis_1e18_per_ohm_m_s": {"best conducting": {"300 K": [0.086, 0.75, 5.7, 40], "600 K": [0.061, 0.59, 5.3, 39], "900 K": [0.055, 0.51, 4.8, 37]}, "second": {"300 K": [0.046, 0.46, 4.7, 34], "600 K": [0.045, 0.45, 4.4, 33], "900 K": [0.045, 0.41, 4.0, 31]}, "third": {"300 K": [0.04, 0.4, 4.0, 32], "600 K": [0.039, 0.39, 3.8, 31], "900 K": [0.04, 0.37, 3.6, 29]}}, "undoped_seebeck_coefficient_microvolt_per_K": {"600 K": -469, "900 K": -311}, "undoped_seebeck_coefficient_with_scattering_by_density_of_states_microvolt_per_K": {"600 K": -667, "900 K": -442}, "undoped_seebeck_coefficient_by_axis_microvolt_per_K": {"best conducting": {"600 K": -432, "900 K": -292}, "second": {"600 K": -476, "900 K": -312}, "third": {"600 K": -505, "900 K": -331}}, "undoped_conductivity_over_relaxation_time_1e18_per_ohm_m_s": {"600 K": 0.0012, "900 K": 0.031}, "undoped_conductivity_over_relaxation_time_by_axis_1e18_per_ohm_m_s": {"best conducting": {"600 K": 0.0014, "900 K": 0.033}, "second": {"600 K": 0.0012, "900 K": 0.029}, "third": {"600 K": 0.0012, "900 K": 0.029}}, "undoped_carriers_of_each_sign_per_cm3": {"600 K": 4000000000000000.0, "900 K": 1.1e+17}, "fermi_level_below_the_valence_band_top_eV": {"300 K": [-0.05, 0.01, 0.12, 0.38], "600 K": [-0.18, -0.06, 0.09, 0.36], "900 K": [-0.34, -0.16, 0.04, 0.34]}, "conductivity_mass_in_electron_masses": {"300 K": [0.49, 0.52, 0.59, 0.8], "600 K": [0.58, 0.59, 0.63, 0.82], "900 K": [0.65, 0.65, 0.68, 0.88]}, "seebeck_mass_in_electron_masses": {"300 K": [0.56, 0.63, 0.83, 1.1], "600 K": [0.78, 0.79, 0.87, 1.1], "900 K": [0.88, 0.89, 0.93, 1.1]}, "highest_power_factor_over_relaxation_time_1e10_W_per_m_K2_s": {"300 K": 5.4, "600 K": 16, "900 K": 30}, "doping_at_that_power_factor_per_cm3": {"300 K": 1e+20, "600 K": 3e+20, "900 K": 5e+20}, "seebeck_coefficient_at_that_power_factor_microvolt_per_K": {"300 K": 108, "600 K": 121, "900 K": 130}, "gap_of_these_bands_eV": 0.79}, "ground_state": {"method": "r²SCAN+rVV10", "program": "dft", "energy_above_hull_meV_per_atom": 6, "magnetic_order": "none"}, "notes_on_the_results": {"notes": ["The bands are r²SCAN's, corrected by a fit to HSE06's own levels at 37 k-points. Near the edges the fit misses a point that is left out of it by about 3 meV, on average.", "The bands have a gap of 0.79 eV, against a gap of 0.38 eV in r²SCAN with spin–orbit coupling. HSE06 was made self-consistent on a thin k-mesh, which can widen a narrow gap by about 0.05 eV.", "Within 0.3 eV of their top, the valence bands have maxima at Γ (one valley) and at Γ (one valley, 0.07 eV lower).", "The undoped crystal's own electrons and holes change the coefficient by 10 μV/K or more up to 10¹⁸ per cm³ at 900 K, and the second set's often at heavier doping and lower temperature too. Those values hang on the gap, and on giving electrons and holes the same relaxation time.", "The undoped values hang on the gap, and the coefficient above all on the assumption that electrons and holes have the same relaxation time. At 600 K they hold only for a perfect crystal, since a real one's defects can outnumber so few carriers. At 300 K the gap is too wide for the sums to give them."]}, "run_times": {"this_property": ["r²SCAN single point, 2 runs (8 atoms): 12 s (36 k-points) and 19 s (147 k-points) on 4 vCPUs (AMD EPYC).", "r²SCAN single point with band energies (8 atoms, 96 k-points, bands at 141 k-points): 12 s on 16 vCPUs (AMD EPYC).", "r²SCAN single point with band energies (8 atoms, 96 k-points, bands at 5 k-points): 18 s on 4 vCPUs (AMD EPYC).", "r²SCAN+SOC single point with band energies, 6 runs (8 atoms, 75 k-points): from 21 s (bands at 7 k-points) to 60 s (bands at 99 k-points) on 16 vCPUs (AMD EPYC), summing to 4.0 min.", "Gaussian-process model of a hybrid's correction to the bands, 3 runs: 1 to 2 s each on 4 vCPUs (AMD EPYC), summing to 4 s.", "HSE06+SOC single point with band energies, 2 runs (8 atoms, 16 k-points, light settings): 3.8 min (bands at 12 k-points) and 4.1 min (bands at 18 k-points) on 16 vCPUs (AMD EPYC).", "BoltzTraP2, band interpolation and Boltzmann transport (8 atoms, 8 bands, 274 irreducible k-points): 11 s on 4 vCPUs (AMD EPYC).", "BoltzTraP2, band interpolation and search for valleys (8 atoms, 8 bands, 274 irreducible k-points): 11 s on 4 vCPUs (AMD EPYC).", "Together these used 3.3 vCPU-hours."]}}